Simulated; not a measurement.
{"formula": "SrIn2Cl4", "space_group": "C2/m", "property": "relaxed structure and formation energy", "method": {"name": "r²SCAN+rVV10", "program": "dft", "known_error": "On layered crystals in our tests, it missed measured formation enthalpies by 0.08 eV per atom and volumes by 1.9% on average. Its competing phases and elements may have used any of our builds. Put on one zero, their energies agreed within 0.13 meV per atom in nine of ten, but about one magnetic run in fifty ended in another state."}, "notes": ["The hull is built from a list of measured and predicted phases of these elements, in the same method. Most of those were relaxed by a learned potential and then loosely by DFT, which in a few left the potential's cell as it was.", "A label such as Cl1 counts that element's sites, in the structure's order.", "The formation energy is relative to fcc Sr (ferromagnetic in r²SCAN+rVV10, unlike the real metal; the moments lower that metal by about 8 meV per Sr atom), fcc In and Cl₂ molecules.", "Our list of phases has no other structure of this formula, so none was compared.", "The gap of a halide in r²SCAN+rVV10 is typically 25 to 35% too narrow, by our tests."], "values": {"formation_energy_eV_per_atom": -1.751, "energy_above_hull_meV_per_atom": 83, "cohesive_energy_eV_per_atom": 3.53, "band_gap_eV": 2.8, "gap_is_direct": false, "least_direct_gap_eV": 3.0, "density_g_per_cm3": 3.39, "volume_Å3_per_atom": 32.15, "magnetic_order": "none", "dimensions_of_bonding": 2, "is_polar": false, "nearest_neighbours_Å": {"Sr–Cl": 2.88, "In–Cl": 2.95}, "neighbours": {"Sr": "6 Cl at 2.88 Å [SrCl₆ octahedron, angles 85 to 95°]", "In": "7 Cl (3 at 2.95 to 3.03 and 4 at 3.50 to 3.55 Å) and 1 In at 3.59 Å", "Cl1": "1 Sr at 2.88 Å and 3 In (2 at 2.95 and 1 at 3.03 Å)", "Cl2": "2 Sr at 2.88 Å (95° apart) and 4 In (2 at 3.50 and 2 at 3.55 Å)"}, "lowest_mixture_of_other_formulas": [{"formula": "In7Cl9", "space_group": "Pa-3", "share_of_atoms": 0.508, "formation_energy_eV_per_atom": -1.137, "structure_is_from": "the Materials Project"}, {"formula": "SrCl2", "space_group": "Pnma", "share_of_atoms": 0.429, "formation_energy_eV_per_atom": -2.932, "structure_is_by_analogy": true}, {"formula": "In", "share_of_atoms": 0.064}], "energy_above_that_mixture_meV_per_atom": 83}, "structure": {"cell": {"a": 14.768, "b": 4.236, "c": 8.093, "beta": 117.23}, "sites": [["Sr", "2a", 0, 0, 0], ["In", "4i", 0.1348, 0, 0.5772], ["Cl", "4i", 0.2087, 0, 0.2839], ["Cl", "4i", 0.4699, 0, 0.2112]], "relaxed_in": "r²SCAN+rVV10", "before_relaxation": {"source": "a calculated one from the Alexandria database", "space_group": "P-1", "cell": {"a": 4.305, "b": 7.875, "c": 8.251, "alpha": 116.01, "beta": 90.19, "gamma": 105.25}, "sites": [["Sr", "1a", 0, 0, 0], ["In", "2i", 0.1518, 0.279, 0.5809], ["Cl", "2i", 0.2038, 0.4121, 0.2799], ["Cl", "2i", 0.4747, 0.9453, 0.2111]]}}, "notes_on_the_results": {"notes": ["DFT reaches this structure both by itself and after a learned potential has taken the relaxation's first steps. No distortion of lower symmetry was looked for, except any that an order of spins or orbitals brings, so the crystal may be unstable against one.", "The crystal's relaxation began in space group P-1 with 7 atoms in the primitive cell, and ended within 0.03 Å of the higher symmetry of space group C2/m.", "Through its 6 Cl, Sr shares faces with 2 In, edges with 2 Sr and 2 In, and corners with 12 In. Through its 7 Cl, In shares faces with 1 Sr and 3 In, edges with 1 Sr and 4 In, and corners with 6 Sr.", "The strongest bonds, judged by their lengths, form layers, and the shortest contact between those is In–Cl at 3.50 Å.", "The SrCl₂ in the mixture lies 9 meV per atom below a measured form, which is in space group Fm-3m (COD 1541509).", "No moments survive from a start with parallel spins.", "The band gap is indirect, from a point near k = (0.02, 0.23, −0.06) to the zone-boundary point k = (0, 0, 0.5). The least direct gap lies at the zone-boundary point k = (0, 0, 0.5). Here k is in the reciprocal axes of the conventional cell."]}, "run_times": {"relaxation_and_ground_state": ["The learned potential PET-MAD, first guess at the structure, which DFT may not use (7 atoms): 11 s on 4 vCPUs (AMD EPYC).", "r²SCAN+rVV10 single point, 2 runs (7 atoms, 48 k-points, spin-polarised): 6 to 7 s each on 4 vCPUs (AMD EPYC).", "r²SCAN+rVV10 relaxation, 4 runs (7 atoms): from 7 s (36 k-points, 5 steps) to 13 s (200 k-points, 2 steps) on 16 vCPUs (Intel Xeon), summing to 42 s.", "r²SCAN+rVV10 single point with band energies (7 atoms, 48 k-points, bands at 170 k-points): 9 s on 16 vCPUs (Intel Xeon).", "r²SCAN+rVV10 single point with band energies, 2 runs (7 atoms, 48 k-points): 6 s (bands at 15 k-points) and 7 s (bands at 38 k-points) on 4 vCPUs (AMD EPYC).", "Together these used 16 vCPU-minutes."]}}